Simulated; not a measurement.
{"formula": "Cs2B6H6", "space_group": "Fm-3m", "property": "phonon spectrum", "method": {"name": "harmonic phonons by finite displacements in r²SCAN", "program": "The DFT code for the forces and phonopy 4.13 for the interpolation, with our own scripts for the force constants and sums", "known_error": "In our tests of r²SCAN on insulators without moments, the highest optical frequency at Γ, without any longitudinal shift, was typically 1.3% from the measured one (91 crystals) and the entropy at 298 K 1.2% (62), with nine in ten within about 6 and 4%, but one soft polar mode was 30% too low."}, "notes": ["The force constants are from frozen waves at 8 distinct wavevectors, on a superlattice that is at least 27 Å across.", "The LO–TO splitting is from Born charges and ε∞ found by perturbation theory with r²SCAN.", "The sums over the modes are given whether or not the crystal survives to each temperature, and leave out anharmonicity and thermal expansion.", "An instability between the calculated wavevectors could be missed, as could a weak one to a uniform strain.", "The Debye temperature is that of a Debye spectrum with the same mean frequency, and can lie far from the usual one, which rests on the sound waves.", "The dispersion's lines are in the reciprocal axes of the conventional cell, and run from Γ up to the wave that doubles the primitive cell. At ζ = 0 the longitudinal modes have their shift for that direction.", "The remaining notes are on the crystal's structure and ground state.", "The gap in r²SCAN is typically 20 to 30% too narrow, by our tests."], "structure": {"cell": {"a": 9.575}, "sites": [["Cs", "8c", 0.25, 0.25, 0.25], ["B", "24e", 0.1273, 0, 0], ["H", "24e", 0.2531, 0, 0]], "relaxed_in": "r²SCAN", "starting_structure": "a measured one from the Crystallography Open Database"}, "values": {"has_imaginary_modes": false, "highest_frequency_cm-1": 2550, "optical_frequencies_at_gamma_cm-1": [58, 58, 58, 110, 110, 110, 134, 134, 134, 493, 493, 493, 702, 702, 702, 743, 743, 743, 794, 794, 794, 836, 836, 873, 873, 873, 880, 880, 880, 999, 1074, 1074, 1074, 2502, 2502, 2513, 2513, 2513, 2549], "frequencies_at_zone_boundary_cm-1": {"L": [31, 31, 54, 54, 59, 66, 110, 110, 125, 136, 136, 136, 493, 494, 494, 700, 702, 702, 744, 744, 744, 794, 794, 794, 837, 837, 873, 873, 873, 880, 880, 880, 999, 1074, 1074, 1075, 2504, 2504, 2511, 2511, 2523, 2549], "X": [46, 46, 48, 48, 49, 72, 110, 110, 128, 135, 138, 138, 493, 493, 494, 701, 701, 701, 744, 744, 744, 793, 793, 794, 836, 840, 873, 873, 873, 880, 880, 880, 999, 1074, 1074, 1074, 2502, 2511, 2513, 2513, 2516, 2550]}, "dispersion_cm-1": {"(ζ, 0, 0)": {"ζ = 0": [0, 0, 0, 58, 58, 58, 110, 110, 134, 134, 134, 148, 493, 493, 493, 702, 702, 702, 743, 743, 743, 794, 794, 794, 836, 836, 873, 873, 873, 880, 880, 880, 999, 1074, 1074, 1075, 2502, 2502, 2513, 2513, 2522, 2549], "ζ = 1/2": [26, 26, 46, 54, 57, 57, 110, 110, 134, 136, 136, 140, 493, 493, 494, 701, 701, 701, 744, 744, 744, 794, 794, 794, 836, 838, 873, 873, 873, 880, 880, 880, 999, 1074, 1074, 1075, 2502, 2506, 2513, 2513, 2520, 2550], "ζ = 1": [46, 46, 48, 48, 49, 72, 110, 110, 128, 135, 138, 138, 493, 493, 494, 701, 701, 701, 744, 744, 744, 793, 793, 794, 836, 840, 873, 873, 873, 880, 880, 880, 999, 1074, 1074, 1074, 2502, 2511, 2513, 2513, 2516, 2550]}, "(ζ, ζ, 0)": {"ζ = 0": [0, 0, 0, 58, 58, 58, 110, 110, 134, 134, 134, 148, 493, 493, 493, 702, 702, 702, 743, 743, 743, 794, 794, 794, 836, 836, 873, 873, 873, 880, 880, 880, 999, 1074, 1074, 1075, 2502, 2502, 2513, 2513, 2522, 2549], "ζ = 1/2": [31, 39, 53, 53, 56, 62, 110, 113, 127, 136, 136, 136, 493, 494, 494, 701, 701, 701, 744, 744, 744, 794, 794, 794, 837, 837, 873, 873, 873, 880, 880, 880, 999, 1074, 1074, 1075, 2504, 2504, 2511, 2514, 2521, 2549], "ζ = 1": [46, 46, 48, 48, 49, 72, 110, 110, 128, 135, 138, 138, 493, 493, 494, 701, 701, 701, 744, 744, 744, 793, 793, 794, 836, 840, 873, 873, 873, 880, 880, 880, 999, 1074, 1074, 1074, 2502, 2511, 2513, 2513, 2516, 2550]}, "(ζ, ζ, ζ)": {"ζ = 0": [0, 0, 0, 58, 58, 58, 110, 110, 134, 134, 134, 148, 493, 493, 493, 702, 702, 702, 743, 743, 743, 794, 794, 794, 836, 836, 873, 873, 873, 880, 880, 880, 999, 1074, 1074, 1075, 2502, 2502, 2513, 2513, 2522, 2549], "ζ = 1/4": [20, 20, 42, 57, 57, 58, 110, 110, 135, 135, 135, 138, 493, 493, 493, 701, 702, 702, 744, 744, 744, 794, 794, 794, 836, 836, 873, 873, 873, 880, 880, 880, 999, 1074, 1074, 1075, 2503, 2503, 2512, 2512, 2523, 2549], "ζ = 1/2": [31, 31, 54, 54, 59, 66, 110, 110, 125, 136, 136, 136, 493, 494, 494, 700, 702, 702, 744, 744, 744, 794, 794, 794, 837, 837, 873, 873, 873, 880, 880, 880, 999, 1074, 1074, 1075, 2504, 2504, 2511, 2511, 2523, 2549]}}, "density_of_states": {"bin_width_cm-1": 200, "percent_of_modes": [29, 0, 7, 21, 21, 7, 0, 0, 0, 0, 0, 0, 14]}, "mean_frequency_cm-1": 845, "mean_frequency_by_element_cm-1": {"Cs": 54, "B": 667, "H": 1287}, "debye_temperature_of_the_mean_frequency_K": 1622, "widest_gap_cm-1": 1426, "branch_groups": [{"branches": 6, "range_cm-1": [0, 72], "kinetic_energy_percent": {"Cs": 93}}, {"branches": 6, "range_cm-1": [109, 148], "kinetic_energy_percent": {"B": 77, "H": 17}}, {"branches": 3, "range_cm-1": [493, 494], "kinetic_energy_percent": {"B": 88, "H": 12}}, {"branches": 3, "range_cm-1": [700, 702], "kinetic_energy_percent": {"H": 99}}, {"branches": 3, "range_cm-1": [743, 744], "kinetic_energy_percent": {"H": 70, "B": 30}}, {"branches": 3, "range_cm-1": [793, 794], "kinetic_energy_percent": {"B": 99}}, {"branches": 2, "range_cm-1": [836, 840], "kinetic_energy_percent": {"B": 92}}, {"branches": 3, "range_cm-1": [873, 873], "kinetic_energy_percent": {"H": 88, "B": 12}}, {"branches": 3, "range_cm-1": [880, 880], "kinetic_energy_percent": {"H": 74, "B": 26}}, {"branches": 1, "range_cm-1": [999, 999], "kinetic_energy_percent": {"B": 89, "H": 11}}, {"branches": 3, "range_cm-1": [1074, 1075], "kinetic_energy_percent": {"B": 69, "H": 31}}, {"branches": 5, "range_cm-1": [2501, 2523], "kinetic_energy_percent": {"H": 91}}, {"branches": 1, "range_cm-1": [2549, 2550], "kinetic_energy_percent": {"H": 89, "B": 11}}], "zero_point_energy_meV_per_atom": 157.2, "vibrational_free_energy_meV_per_atom": {"50 K": 157, "100 K": 154, "200 K": 144, "298 K": 130, "600 K": 62, "1000 K": -70}, "vibrational_entropy_J_per_K_mol_atoms": {"50 K": 3.3, "100 K": 7.0, "200 K": 12.0, "298 K": 16.1, "600 K": 26.5, "1000 K": 36.5}, "isochoric_heat_capacity_J_per_K_mol_atoms": {"50 K": 4.3, "100 K": 6.2, "200 K": 8.7, "298 K": 11.8, "600 K": 17.9, "1000 K": 21.1}, "isochoric_specific_heat_at_298_K_J_per_g_K": 0.492, "mean_on_site_force_constant_N_per_m": {"Cs": 26, "B": 429, "H": 139}, "rms_displacement_along_one_axis_at_298_K_Å": {"Cs": 0.177, "B": 0.172, "H": 0.239}, "rms_displacement_along_one_axis_at_0_K_Å": {"Cs": 0.052, "B": 0.075, "H": 0.154}}, "ground_state": {"method": "r²SCAN", "program": "dft", "energy_above_hull_meV_per_atom": 28, "magnetic_order": "none"}, "notes_on_the_results": {"notes": ["The optical frequencies at Γ are without the shift of the longitudinal modes, which takes none above the highest.", "The zone's boundary is listed only where a wave doubles the cell. The softest mode there has 82% of its kinetic energy on Cs and 17% on B, and moves the atoms mostly across the wavevector."]}, "run_times": {"this_property": ["r²SCAN single point, 5 runs (14 atoms, 4×4×4 k-mesh): 6 to 11 s each on 4 vCPUs (AMD EPYC), summing to 48 s.", "r²SCAN single point, 44 runs: from 7 s (28 atoms, 32 k-points) to 21 s (56 atoms, 16 k-points) on 16 vCPUs (AMD EPYC), summing to 9.2 min.", "r²SCAN DFPT permittivity and Born charges with their ground state (14 atoms, 4×4×4 k-mesh, further k-points of its own for the field's response): 6 s on 16 vCPUs (AMD EPYC).", "phonopy, phonon spectrum and thermal properties from given force constants (14 atoms): 3 s on 4 vCPUs (AMD EPYC).", "phonopy, phonon density of states from given force constants (14 atoms): 4 s on 4 vCPUs (AMD EPYC).", "phonopy, phonon dispersion from given force constants (14 atoms): 2 s on 4 vCPUs (AMD EPYC).", "Together these used 2.5 vCPU-hours."]}}